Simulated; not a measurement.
{"formula": "La3Au4Ga4", "space_group": "Immm", "property": "plasma frequency and Fermi velocity", "method": {"name": "r²SCAN", "program": "Our DFT code and BoltzTraP2 26.3.1", "known_error": "In our tests on 28 metals, its plasma frequencies missed the measured ones by 13% in the median and were mostly too high, most of all in the magnets Fe and FeSn, at 1.7 and 2.6 times the measured."}, "notes": ["BoltzTraP2 interpolated the bands from 1056 irreducible k-points. The sums over the Fermi surface are at 300 K, without spin–orbit coupling. The plasma frequency is Drude's, unscreened. All electrons are taken to have one mean free path λ, which isn't calculated. Correlations that make electrons heavier are left out."], "values": {"plasma_frequency_eV": 4.02, "rms_fermi_velocity_1e5_m_per_s": 4.75, "resistivity_times_mean_free_path_1e-16_ohm_m2": 15.3, "lowest_plasma_frequency_eV": 2.8, "highest_plasma_frequency_eV": 4.65, "resistivity_times_mean_free_path_along_best_axis_1e-16_ohm_m2": 11.0, "resistivity_times_mean_free_path_along_worst_axis_1e-16_ohm_m2": 31.3}, "structure": {"cell": {"a": 4.205, "b": 4.44, "c": 26.925}, "sites": [["La", "2a", 0, 0, 0], ["La", "4j", 0.5, 0, 0.35], ["Au", "4i", 0, 0, 0.4482], ["Au", "4j", 0.5, 0, 0.1944], ["Ga", "4i", 0, 0, 0.2516], ["Ga", "4j", 0.5, 0, 0.0991]], "relaxed_in": "r²SCAN", "starting_structure": "a calculated one from the Alexandria database"}, "ground_state": {"method": "r²SCAN", "program": "our DFT code", "energy_above_hull_meV_per_atom": 32, "magnetic_order": "none"}, "repeats": [{"of": "a sum over the Fermi surface", "report": ["Fermi surface at 300 K, on the structure that our DFT code relaxed, by BoltzTraP2 on VASP's bands in r²SCAN without spin–orbit coupling.", "The plasma frequency is 4.67 eV along a, 4.43 along b and 2.85 along c, with a root mean square of 4.06. The root-mean-square velocity is 4.80 × 10⁵ m/s. On its own k-mesh and at 300 K, this sum has 0.63 states per eV and atom at the Fermi level.", "With one mean free path for all electrons, the resistivity times that path is 11.0 × 10⁻¹⁶ Ω m² along a, 13.5 along b and 30.4 along c, with a harmonic mean of 15.2.", "Each run chooses its own uniform k-mesh, which here has 54,925 points, so part of any difference from another run may be the mesh's."], "run_times": {"this_calculation": ["BoltzTraP2, band interpolation and Boltzmann transport, 5 runs (11 atoms, 10 bands): from 3 s (67 irreducible k-points) to 50 s (2,568 irreducible k-points) on 4 vCPUs (AMD EPYC), summing to 71 s.", "BoltzTraP2, band interpolation and Boltzmann transport (11 atoms, 10 bands, 7,623 irreducible k-points): 3.6 min on 32 vCPUs (AMD EPYC)."]}}], "notes_on_the_results": {"notes": ["The plasma frequency is 4.65 eV along a, 4.34 along b and 2.80 along c, with a root mean square of 4.02. On their own k-mesh, these sums have 0.63 states per eV and atom at the Fermi level.", "The resistivity times λ is 11.0 × 10⁻¹⁶ Ω m² along a, 13.6 along b and 31.3 along c, with a harmonic mean of 15.3."]}, "run_times": {"this_property": ["Our DFT code, r²SCAN single point with band energies, 7 runs (11 atoms, 200 k-points): from 12 s (bands at 67 k-points) to 49 s (bands at 1,056 k-points) on 16 vCPUs (AMD EPYC), summing to 3.6 min.", "BoltzTraP2, band interpolation and Boltzmann transport, 4 runs (11 atoms, 10 bands): from 7 s (67 irreducible k-points) to 13 s (1,056 irreducible k-points) on 4 vCPUs (AMD EPYC), summing to 38 s.", "Together these used 60 vCPU-minutes."]}}